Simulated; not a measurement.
{"formula": "Na3Y(CO3)3", "space_group": "Ama2", "property": "surface energy and band edges", "of": {"face": "(2 1 1)", "terminations": ["NaO, with Na at 0.14 Å beneath it as cut", "O, with Y at 0.09 Å beneath it as cut"]}, "method": {"name": "r²SCAN on a slab", "program": "dft"}, "notes": ["The cut breaks 17.1 Na–O (2.27 to 3.01 Å) and 7.0 Y–O (2.37 to 2.44 Å) bonds per nm², for the two new faces together.", "The slab's two sides differ, so its energy and stress are their means, and any pair of numbers is in the order of the terminations.", "The slab is bare and stoichiometric. A learned potential (PET-OMat) chose its cut.", "The remaining notes are on the crystal's structure and ground state.", "The gap in r²SCAN is typically 20 to 30% too narrow, by our tests."], "caution": "Some of these results are doubtful; see the notes after them.", "structure": {"cell": {"a": 9.85, "b": 10.883, "c": 7.03}, "sites": [["Na", "4a", 0, 0, 0], ["Na", "4b", 0.25, 0.0189, 0.3154], ["Na", "4b", 0.25, 0.2967, 0.4292], ["Y", "4b", 0.25, 0.2281, 0.9279], ["C", "4b", 0.25, 0.0129, 0.7019], ["C", "8c", 0.0016, 0.293, 0.7553], ["O", "4b", 0.25, 0.0116, 0.888], ["O", "4b", 0.25, 0.1183, 0.6208], ["O", "4b", 0.25, 0.4126, 0.1079], ["O", "8c", 0.0135, 0.191, 0.8434], ["O", "8c", 0.1099, 0.3586, 0.732], ["O", "8c", 0.1139, 0.1686, 0.1957]], "relaxed_in": "r²SCAN", "starting_structure": "a measured one from the Crystallography Open Database", "slab": {"atoms": 160, "thickness_A": 18.9, "surface_cell": {"a": 6.48, "b": 15.42, "gamma": 94.3}}}, "values": {"mean_surface_energy_J_per_m2": null, "ionisation_energy_eV": null, "electron_affinity_eV": null}, "ground_state": {"method": "r²SCAN", "program": "dft", "energy_above_hull_meV_per_atom": 0, "magnetic_order": "none"}, "notes_on_the_results": {"notes": ["As cut, the slab has an electric field inside, from a polar cut or from charge that passes between its sides, and it wasn't relaxed. Another termination of this face needn't have one. Such a field tilts a slab's levels, and makes its energy depend on its thickness. So its figures are unreliable, and none is given as a value."], "on_the_method": {"known_error": "None applies, since it gives no value."}}, "run_times": {"this_property": ["The learned potential PET-OMat, first guess at the structure, which DFT may not use (32 atoms): 13 s on 4 vCPUs (AMD EPYC).", "The learned potential PET-OMat, screening and relaxations of candidate slabs, 5 runs (at most 128 atoms): from 2.8 min (1 face) to 14 min (12 faces) on 16 vCPUs, summing to 32 min.", "r²SCAN single point, 10 runs: from 15 s (64 atoms, 4 k-points, cell with vacuum) to 9.4 min (128 atoms, 45 k-points, cell with vacuum) on 16 vCPUs (Intel Xeon), summing to 29 min.", "r²SCAN single point, 5 runs (32 atoms): from 29 s (45 k-points) to 53 s (56 k-points) on 4 vCPUs (Intel Xeon), summing to 3.2 min.", "r²SCAN relaxation in a fixed cell, 2 runs (6 k-points, cell with vacuum, 6 steps): 49 s (64 atoms) and 85 s (96 atoms) on 16 vCPUs (Intel Xeon).", "r²SCAN single point with band energies (96 atoms, 9 k-points, bands at 14 k-points, cell with vacuum): 1.8 min on 16 vCPUs (Intel Xeon).", "r²SCAN single point with band energies, 2 runs (32 atoms, bands at 1 k-point): 16 s (18 k-points) and 17 s (24 k-points) on 4 vCPUs (Intel Xeon).", "HSE06 single point with band energies (32 atoms, 18 k-points, bands at 4 k-points): 47 s on 16 vCPUs (Intel Xeon).", "HSE06 single point (64 atoms, 4 k-points, cell with vacuum): 81 s on 16 vCPUs (Intel Xeon).", "Together these used 18 vCPU-hours.", "These runs were for 5 cuts of its faces together."]}}